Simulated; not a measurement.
{"formula": "CsErCdTe3", "space_group": "Cmcm", "property": "point defect", "of": {"defect": "Mg on Er's site"}, "method": {"name": "HSE06 supercell at one k-point, with the atoms held where r²SCAN+rVV10 left them after a search in PBEsol, and corrected for its size", "program": "VASP 6.6.1, with our DFT code for the band gap and the permittivities, and pydefect 0.10.1 for the correction", "known_error": "Only two deep acceptors' levels were checked, which were 0.06 and 0.13 eV deeper than measured; it binds localised holes less deeply than our study in r²SCAN, by up to 2 eV in the widest gaps."}, "notes": ["Charges from +1 to −1 were calculated, in a supercell of 48 atoms whose images lie 10.7 Å apart. There, at one mean-value k-point, away from Γ, VASP relaxed nine defect structures with PBEsol, and then, with r²SCAN+rVV10, the best at each charge that the defect held. A relaxation stops, often at its first step in the second functional, once it is predicted to gain under 4 meV more in the first or 8 meV in the second, and that gain is counted. One that runs out of steps may have up to 50 meV left. The size correction (after Kumagai and Oba) uses a static permittivity of 7.3 to 14.3 by axis.", "This Mg has no valence electron left to give once the defect's charge is −1, so at +1 the further holes are on the host's atoms. Only the nearest neighbours are listed, so longer bonds may be left out.", "The remaining notes are on the crystal's structure and ground state.", "Er is calculated as trivalent, with its 4f electrons held in the core, so their moment and levels are left out. Its PAW file is pslibrary's, regenerated with an added f projector that was set by agreement with VASP.", "The gap in r²SCAN+rVV10 is typically 20 to 30% too narrow, by our tests.", "With spin–orbit coupling a gap in r²SCAN+rVV10 is usually too narrow, so it needn't be nearer the real one than the gap without.", "The ground state's values with spin–orbit coupling are our DFT code's without it, plus the changes that VASP finds in r²SCAN, since our DFT code can't add it with our PAW files that hold 4f electrons in the core."], "caution": "Some of these results are doubtful; see the notes after them.", "values": {"host_band_gap_eV": 2.2, "stable_charges": null, "transition_levels": [{"charges": "+1/-1", "above_valence_band_eV": null, "below_conduction_band_eV": null}]}, "structure": {"cell": {"a": 4.465, "b": 16.732, "c": 11.707}, "sites": [["Cs", "4c", 0, 0.2511, 0.25], ["Er", "4a", 0, 0, 0], ["Cd", "4c", 0, 0.5416, 0.25], ["Te", "4c", 0, 0.9362, 0.25], ["Te", "8f", 0, 0.3762, 0.5435]], "relaxed_in": "r²SCAN+rVV10", "starting_structure": "a measured one from the Crystallography Open Database"}, "ground_state": {"method": "r²SCAN+rVV10", "program": "our DFT code", "energy_above_hull_meV_per_atom": 0, "magnetic_order_without_4f_moments": "none"}, "notes_on_the_results": {"notes": ["VASP then ran HSE06 on four of the defect's structures and on the perfect cell, with the atoms held. Those are the states that were stable in r²SCAN or might become so, and the hybrid hasn't tested any other charge. The valence-band top is the perfect cell's highest level, moved by r²SCAN's step from its k-point to the true top, and the gap of 2.2 eV is HSE06's by our DFT code. These values leave out spin–orbit coupling, which narrows the ground state's gap by 0.26 eV. The 4f electrons of Er are held in the core, so any band edge, level or trapping that they would bring is left out.", "As the Fermi level rises through the gap, the defect's charge seems to go from +1 to −1. (+1/−1) isn't settled: at a charge of 0, the study in r²SCAN, with self-interaction taken out, traps its hole, and the hybrid binds it less than that study does, and by under 0.6 eV if at all, on a structure from that study. Whatever that state's energy, the charges +1 and −1 cross 0.21 eV above the valence-band top and 1.99 eV below the conduction-band bottom, so the acceptor level is at least that deep. The charge of +1 may not be stable at all, since the state at a charge of 0 may lie lower.", "Counting from the valence-band top, the study from r²SCAN+rVV10's energies, in the same gap, has (0/−1) at 0.37 eV. That study's energy at a charge of 0 isn't plain r²SCAN's, whose self-interaction tends to spread a carrier. The trapped hole's energy is taken from its orbital, as calculated in the same structure without that carrier.", "At a charge of −1, it has 6 Te at 3.02 to 3.15 Å and 4 Cd at 3.73 Å, where Er had 6 Te at 3.09 to 3.12 Å and 4 Cd at 3.75 Å. At a charge of +1, it has 6 Te at 2.80 to 3.21 Å and 2 Cd at 3.44 to 3.49 Å, where Er had 6 Te at 3.09 to 3.12 Å and 4 Cd at 3.75 Å (of which 2 Cd are now 4.16 to 4.21 Å away), and lies 0.6 Å off the site, and 2 Te atoms have moved 0.7 Å towards the defect's site, and two Te have formed a bond of 2.81 Å.", "With self-interaction taken out, the study in r²SCAN traps a hole 0.37 eV from the valence-band top, at a charge of 0. Methods can differ by half an eV or more on such a carrier, even on one structure.", "These further numbers aren't settled. A state at a charge of 0 isn't counted, since a carrier is bound less than in r²SCAN with its self-interaction taken out. If it is counted, then by HSE06's own states, at +1, 0 and −1, the metastable (0/−1) lies 0.14 eV above the valence-band top.", "No starting structure put a second hole into the first one's distortion, so a state with two may lie lower than any here, which would deepen its level or add one.", "The remaining notes are on the crystal's structure and ground state.", "The ground state's band edges weren't searched for again with spin–orbit coupling, so its gap with that may be too wide."]}, "run_times": {"this_property": ["Our DFT code, r²SCAN single point, 2 runs (12 atoms): 7 s (24 k-points) and 13 s (120 k-points) on 4 vCPUs (AMD EPYC).", "Our DFT code, r²SCAN single point with band energies (12 atoms, 24 k-points, bands at 48 k-points): 9 s on 16 vCPUs (AMD EPYC).", "Our DFT code, r²SCAN single point with band energies, 2 runs (12 atoms): 7 s (24 k-points, bands at 8 k-points) and 11 s (81 k-points, bands at 4 k-points) on 4 vCPUs (AMD EPYC).", "Our DFT code, HSE06 single point with band energies (12 atoms, 24 k-points, bands at 1 k-point): 2.1 min on 16 vCPUs (Intel Xeon).", "Our DFT code, r²SCAN DFPT Γ-point phonons, permittivity and Born charges with their ground state (12 atoms, 48 k-points, 256-point k-mesh for the field's response in a reduced basis): 13 min on 16 vCPUs (Intel Xeon).", "pydefect, finite-size charge corrections, 15 runs: 2 to 4 s each on 4 vCPUs (AMD EPYC), summing to 44 s.", "Its runs, timed or not, include those on the perfect crystal, and the semilocal search for the defect's structures."]}}